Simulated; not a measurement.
{"material": "amorphous SiO₂/largely crystalline HfO₂ with an oxide layer of 50% Ta and 50% Zr, at 10.9×10¹⁴ cations/cm²", "family": "thinner and thicker dipole layers between amorphous silica and largely crystalline hafnia", "design": {"dopant": "Ta", "codopant": "Zr", "share": 50, "cations": 12}, "added_cations_1e14_per_cm2": {"Ta": 5.44, "Zr": 5.44}, "method": "Learned potentials made this structure. NEP89 quenched the two films, and PET-MAD relaxed them, and then, with every mass set to 25 u, melted the middle of the stack at 5000 K, held it at 3200 K for 4.5 ps, cooled it to 1400 K in 9 ps and then to 100 K, and relaxed it. r²SCAN at 500 eV (PAW, Γ point, dipole correction) then relaxed it for up to 12 steps, towards 0.12 eV/Å. Atoms tagged 0 stayed where the potentials put them, and those tagged 2 moved as one body. The undoped stacks' and crystalline oxides' values were calculated beforehand in the DFT code, with the same PAW files. A threshold shift is the vacuum step of a blank, which is the same stack with a layer of HfO₂, less this stack's. The blank's layer has as many cations as this one. What HSE06 adds to the blank is taken from a blank with eight. No cell was tested for whether bonds still join the silica to the hafnia.", "check_against_measurements": "At this dose the method failed its check. With La, Al and Y, mean shifts from the blank were 0.37 V off, where predicting no shift gives 0.29, though the three came out in the measured order. From the stack with no layer, which wasn't the check's zero, they were 0.20 V off. The measured values were interpolated or scaled from other doses, and the other elements and quantities are unchecked at this one. Measured with Ta alone, in other stacks: about +0.1 V from a cap of unknown dose (Sato et al., VLSI Symposium 2008). No measured shift was compared for Zr.", "limits": "There is no silicon channel, gate metal or fixed charge, and the layer was put at the interface by hand. The potentials have no explicit long-range electrostatics. PET-MAD's energies favour large dipoles more than r²SCAN's do, so it probably exaggerates differences between layers. The slab's free faces can set its gap. The melt's height is fixed by an assumed volume for each oxide, which the added thickness mostly repeats.", "note": "This is one small glass. Its step scatters from glass to glass by 0.6 to 1.2 V, depending on the layer, so only the mean of many is a prediction. A state's shares are as the DFT code divides it among the atoms, and another division would give other shares.", "zero_of_the_shifts": "The blank only adds HfO₂ to HfO₂, which should shift nothing, yet its vacuum step lies 0.41 ± 0.05 V from that of the stack with no layer, for an unknown cause. So the zero of these shifts is unsure by about that much, and those from the blank were mostly more negative than the measured ones. This layer's mean shift is negative from the blank and positive from the stack with no layer, so the calculation doesn't show which way it moves a threshold.", "threshold_shift_of_all_cells_V": {"mean": -0.177, "standard_error": 0.065, "cells": 128, "mean_from_the_stack_with_no_layer": 0.232}, "r2SCAN": {"vacuum_step_hafnia_less_silica_eV": -1.709, "slab_gap_eV": 3.872, "highest_filled_state_shares": {"O": 0.95, "Si": 0.01, "Hf": 0.01, "Zr": 0.02, "Ta": 0.0}, "lowest_empty_state_shares": {"O": 0.35, "Si": 0.0, "Hf": 0.1, "Zr": 0.04, "Ta": 0.5}, "threshold_shift_V": 0.964, "largest_force_left_eV_per_angstrom": 0.152, "dopants": {"Ta": {"effective_coordination_number": 5.0, "oxygen_bond_angstrom": 1.925, "share_of_its_oxygens_on_Si": 0.07, "share_of_its_oxygens_on_Hf": 0.59}, "Zr": {"effective_coordination_number": 4.7, "oxygen_bond_angstrom": 2.044, "share_of_its_oxygens_on_Si": 0.3, "share_of_its_oxygens_on_Hf": 0.44}}, "Si_O_Si_bridges": 43, "oxygens_on_one_Si": 11, "O_O_bonds": 0}, "structure_from_the_learned_potentials": {"cell_angstrom": [10.5, 10.5, 31.0], "elements": "O O O Si O Si O Si O O O Si Si O Si O Si O O Si O O O Si Si O O O Si Si O Si O Si O Si O Si O Si O O Si O Si O O O O Si O O O O O O O O O O Si O Si O Si O O O O O Si O Hf Hf O Hf O O O O O O Hf O Hf Hf O Hf O Hf O O O O O Hf Hf Hf O O Hf O Hf O O O O Hf Hf O O O Hf O O O Hf O O Hf O O O Hf O O O O O O Hf O Hf O O O Hf O O Hf O O Hf O O O Zr O O O O O O O O O O Ta Ta O O Zr O O O O O Zr O Ta O Zr Ta O O O O Ta Ta O O Zr Zr", "tags": "111010011010001111101001000000111001010101100100101101010011110010001110222112122122121111221112111212121121212122121122212221212111212212121221111111111111111111111111111111111111111", "positions_angstrom": [[2.905, 5.696, 10.049], [5.245, 4.279, 15.698], [4.601, 0.227, 9.846], [3.048, 6.274, 8.527], [5.998, 6.067, 10.048], [3.704, 4.766, 6.061], [3.866, 1.414, 7.572], [7.031, 0.696, 12.701], [2.134, 10.096, 10.069], [5.513, 8.206, 5.447], [7.1, 5.502, 12.433], [8.765, 9.824, 6.379], [5.03, 0.634, 8.389], [2.208, 0.648, 5.623], [3.461, 10.385, 10.929], [6.294, 7.926, 12.291], [5.654, 7.316, 9.049], [7.509, 10.029, 11.498], [8.447, 1.698, 9.91], [8.962, 6.721, 6.571], [7.972, 7.205, 14.316], [8.94, 5.704, 7.85], [10.147, 10.12, 5.535], [6.694, 6.77, 13.416], [7.987, 1.631, 8.366], [7.657, 6.452, 5.6], [0.04, 3.918, 9.008], [5.44, 9.821, 7.497], [5.764, 9.775, 5.89], [8.961, 4.293, 8.647], [5.065, 1.323, 17.123], [7.176, 8.542, 11.06], [0.878, 1.526, 8.65], [3.611, 1.467, 5.971], [2.461, 5.691, 5.458], [3.051, 7.882, 17.776], [8.666, 0.412, 7.569], [0.857, 2.733, 9.704], [1.766, 6.825, 7.705], [0.903, 10.476, 9.116], [6.324, 6.992, 7.644], [8.213, 4.627, 10.074], [4.582, 2.262, 12.361], [6.371, 1.542, 8.439], [6.106, 6.777, 6.039], [6.057, 1.744, 11.867], [8.414, 3.063, 7.717], [5.112, 5.533, 5.635], [8.831, 1.095, 12.51], [1.471, 6.856, 6.096], [6.305, 8.627, 9.708], [10.124, 10.27, 10.158], [4.819, 0.511, 5.295], [5.314, 6.949, 14.238], [8.879, 8.308, 6.976], [4.205, 3.735, 11.682], [3.632, 4.993, 7.682], [3.628, 3.132, 5.649], [2.37, 3.172, 9.967], [2.384, 1.611, 16.753], [9.478, 1.065, 10.983], [9.369, 5.656, 16.682], [1.202, 9.896, 6.041], [1.726, 8.403, 5.562], [7.41, 5.807, 10.841], [1.096, 9.805, 7.646], [4.09, 7.516, 8.725], [7.354, 10.024, 5.563], [0.192, 2.176, 11.088], [3.423, 1.193, 11.898], [2.896, 4.339, 10.938], [10.402, 6.494, 5.829], [4.178, 9.4, 25.271], [9.435, 9.395, 25.283], [5.325, 0.647, 25.705], [3.11, 9.513, 21.62], [8.656, 8.027, 17.442], [0.399, 2.395, 23.887], [0.527, 0.176, 17.938], [5.65, 5.899, 23.886], [5.321, 4.15, 25.7], [7.717, 2.73, 16.344], [4.174, 5.896, 25.271], [8.181, 2.395, 23.7], [9.252, 1.744, 14.679], [1.516, 0.647, 24.169], [6.52, 6.273, 17.197], [0.749, 7.629, 20.198], [4.293, 7.474, 18.783], [8.409, 6.072, 21.533], [0.402, 9.397, 23.888], [8.176, 5.899, 23.7], [4.5, 9.954, 19.813], [9.531, 4.316, 21.714], [2.16, 1.73, 19.676], [1.511, 7.646, 24.165], [5.729, 3.944, 20.317], [3.04, 2.294, 21.508], [7.06, 7.7, 22.066], [2.885, 0.652, 25.644], [0.451, 0.525, 20.102], [0.078, 7.641, 25.698], [3.454, 6.005, 21.645], [5.32, 7.647, 25.702], [1.876, 7.705, 22.007], [7.053, 2.226, 20.223], [8.139, 0.647, 25.662], [5.687, 7.844, 20.178], [4.175, 2.396, 25.273], [1.812, 9.46, 20.129], [2.924, 5.893, 23.682], [1.627, 3.746, 21.902], [1.512, 4.145, 24.166], [2.93, 9.408, 23.683], [0.489, 3.839, 18.277], [5.656, 9.4, 23.892], [8.552, 2.47, 21.612], [5.176, 4.475, 18.525], [2.881, 4.148, 25.639], [9.433, 2.393, 25.283], [0.396, 5.894, 23.883], [4.428, 0.674, 22.003], [8.136, 7.648, 25.656], [6.766, 4.148, 24.182], [0.078, 4.144, 25.701], [4.175, 3.991, 21.64], [2.928, 2.395, 23.682], [9.534, 0.577, 21.65], [2.882, 7.649, 25.634], [1.734, 0.676, 22.019], [8.484, 9.31, 21.551], [8.214, 7.274, 10.821], [9.43, 5.893, 25.282], [9.96, 2.453, 20.05], [8.135, 4.146, 25.656], [8.185, 9.405, 23.701], [0.493, 4.337, 20.278], [0.082, 0.644, 25.703], [6.932, 9.584, 20.165], [6.77, 0.648, 24.186], [3.088, 9.502, 17.41], [5.655, 2.397, 23.892], [6.765, 7.648, 24.183], [1.725, 4.007, 14.996], [4.358, 7.93, 21.697], [2.98, 4.409, 17.318], [4.598, 8.822, 13.576], [8.816, 0.099, 15.923], [9.656, 7.642, 21.797], [1.743, 4.639, 12.074], [0.537, 0.817, 14.468], [8.528, 0.804, 18.444], [9.777, 9.226, 19.788], [3.798, 9.073, 11.794], [7.255, 1.622, 14.141], [7.073, 0.635, 22.141], [9.877, 6.041, 19.796], [1.585, 3.323, 16.793], [5.855, 0.68, 20.664], [9.718, 3.57, 13.706], [4.632, 2.087, 19.911], [1.623, 10.266, 15.682], [10.258, 2.606, 16.299], [0.252, 6.351, 14.112], [3.043, 9.483, 14.625], [3.511, 6.927, 16.521], [7.488, 6.863, 19.775], [9.549, 7.251, 15.491], [1.982, 5.798, 20.327], [8.135, 6.125, 18.074], [4.579, 2.323, 13.972], [3.606, 0.785, 18.294], [4.694, 5.434, 16.997], [1.583, 7.538, 18.352], [0.225, 8.811, 16.01], [7.074, 4.193, 21.937], [5.98, 10.187, 13.562], [9.36, 9.869, 17.521], [0.682, 4.635, 13.615], [5.277, 5.917, 20.717], [7.997, 4.343, 18.805], [8.94, 2.734, 17.894], [5.843, 2.331, 15.536]]}, "structure_after_r2SCAN": {"cell_angstrom": [10.5, 10.5, 31.0], "elements": "O O O Si O Si O Si O O O Si Si O Si O Si O O Si O O O Si Si O O O Si Si O Si O Si O Si O Si O Si O O Si O Si O O O O Si O O O O O O O O O O Si O Si O Si O O O O O Si O Hf Hf O Hf O O O O O O Hf O Hf Hf O Hf O Hf O O O O O Hf Hf Hf O O Hf O Hf O O O O Hf Hf O O O Hf O O O Hf O O Hf O O O Hf O O O O O O Hf O Hf O O O Hf O O Hf O O Hf O O O Zr O O O O O O O O O O Ta Ta O O Zr O O O O O Zr O Ta O Zr Ta O O O O Ta Ta O O Zr Zr", "tags": "111010011010001111101001000000111001010101100100101101010011110010001110222112122122121111221112111212121121212122121122212221212111212212121221111111111111111111111111111111111111111", "positions_angstrom": [[2.943, 5.707, 10.043], [5.71, 4.538, 15.32], [4.616, 0.236, 9.849], [3.048, 6.274, 8.527], [5.997, 6.052, 10.046], [3.704, 4.766, 6.061], [3.866, 1.414, 7.572], [7.096, 0.721, 12.667], [2.16, 10.091, 10.092], [5.513, 8.206, 5.447], [7.147, 5.498, 12.433], [8.765, 9.824, 6.379], [5.03, 0.634, 8.389], [2.208, 0.648, 5.623], [3.495, 10.389, 10.943], [6.271, 7.896, 12.305], [5.65, 7.307, 9.046], [7.534, 10.0, 11.516], [8.473, 1.698, 9.9], [8.962, 6.721, 6.571], [8.124, 7.373, 14.154], [8.94, 5.704, 7.85], [10.147, 10.12, 5.535], [6.816, 6.78, 13.408], [7.987, 1.631, 8.366], [7.657, 6.452, 5.6], [0.04, 3.918, 9.008], [5.44, 9.821, 7.497], [5.764, 9.775, 5.89], [8.961, 4.293, 8.647], [5.38, 1.626, 17.021], [7.16, 8.529, 11.07], [0.905, 1.513, 8.617], [3.611, 1.467, 5.971], [2.461, 5.691, 5.458], [3.353, 8.306, 17.447], [8.666, 0.412, 7.569], [0.902, 2.736, 9.646], [1.766, 6.825, 7.705], [0.943, 10.471, 9.112], [6.324, 6.992, 7.644], [8.22, 4.62, 10.077], [4.612, 2.271, 12.328], [6.371, 1.542, 8.439], [6.106, 6.777, 6.039], [6.069, 1.715, 11.826], [8.414, 3.063, 7.717], [5.112, 5.533, 5.635], [8.884, 1.106, 12.455], [1.471, 6.856, 6.096], [6.292, 8.615, 9.724], [10.156, 10.269, 10.14], [4.819, 0.511, 5.295], [5.509, 6.913, 14.372], [8.879, 8.308, 6.976], [4.24, 3.731, 11.619], [3.632, 4.993, 7.682], [3.628, 3.132, 5.649], [2.432, 3.163, 9.84], [2.702, 2.047, 16.42], [9.54, 1.08, 10.941], [9.644, 6.0, 16.392], [1.202, 9.896, 6.041], [1.726, 8.403, 5.562], [7.41, 5.798, 10.828], [1.096, 9.805, 7.646], [4.09, 7.516, 8.725], [7.354, 10.024, 5.563], [0.258, 2.177, 11.039], [3.436, 1.214, 11.893], [2.942, 4.304, 10.843], [10.402, 6.494, 5.829], [4.515, 9.875, 24.919], [9.772, 9.87, 24.931], [5.662, 1.122, 25.353], [3.394, 9.975, 21.268], [8.965, 8.365, 17.128], [0.736, 2.87, 23.535], [1.006, 0.438, 17.534], [5.988, 6.374, 23.534], [5.658, 4.625, 25.348], [7.97, 2.976, 16.175], [4.511, 6.372, 24.918], [8.518, 2.87, 23.348], [9.353, 2.016, 14.536], [1.853, 1.122, 23.817], [6.81, 6.711, 16.883], [1.075, 8.083, 19.857], [4.549, 7.965, 18.501], [8.719, 6.53, 21.184], [0.739, 9.872, 23.536], [8.513, 6.374, 23.348], [4.754, 10.402, 19.547], [9.859, 4.811, 21.434], [2.417, 2.208, 19.344], [1.848, 8.121, 23.813], [6.054, 4.412, 19.821], [3.359, 2.768, 21.168], [7.371, 8.176, 21.723], [3.222, 1.127, 25.292], [0.658, 1.018, 19.665], [0.415, 8.116, 25.346], [3.804, 6.442, 21.288], [5.658, 8.123, 25.35], [2.191, 8.186, 21.658], [7.388, 2.644, 19.793], [8.476, 1.122, 25.31], [5.977, 8.309, 19.844], [4.513, 2.872, 24.921], [2.061, 9.948, 19.793], [3.261, 6.369, 23.33], [1.983, 4.263, 21.594], [1.849, 4.62, 23.814], [3.267, 9.883, 23.331], [0.86, 4.34, 17.99], [5.993, 9.875, 23.54], [8.834, 2.97, 21.265], [5.408, 4.957, 18.058], [3.218, 4.623, 25.287], [9.77, 2.868, 24.931], [0.733, 6.369, 23.531], [4.738, 1.16, 21.68], [8.473, 8.123, 25.304], [7.103, 4.623, 23.83], [0.415, 4.619, 25.349], [4.514, 4.462, 21.228], [3.266, 2.87, 23.33], [9.817, 1.014, 21.246], [3.219, 8.124, 25.282], [2.058, 1.152, 21.684], [8.786, 9.752, 21.186], [8.203, 7.267, 10.828], [9.767, 6.368, 24.93], [10.29, 3.002, 19.789], [8.472, 4.621, 25.304], [8.522, 9.88, 23.348], [0.821, 4.83, 19.995], [0.419, 1.119, 25.351], [7.223, 10.072, 19.805], [7.108, 1.123, 23.834], [3.427, 9.907, 17.067], [5.992, 2.872, 23.54], [7.103, 8.123, 23.831], [1.744, 4.4, 14.7], [4.67, 8.375, 21.37], [3.324, 4.833, 16.702], [4.691, 8.875, 13.617], [8.921, 0.421, 15.832], [9.968, 8.107, 21.452], [1.715, 4.578, 11.888], [0.64, 1.162, 14.228], [9.307, 1.253, 18.318], [10.055, 9.596, 19.382], [3.912, 9.1, 11.811], [7.345, 1.749, 14.032], [7.373, 1.148, 21.783], [10.185, 6.485, 19.47], [1.854, 3.741, 16.488], [6.143, 1.157, 20.321], [9.658, 3.84, 13.555], [4.915, 2.563, 19.586], [1.832, 10.724, 15.432], [10.524, 2.917, 16.112], [0.348, 6.691, 13.704], [3.137, 9.77, 14.384], [3.824, 7.41, 16.16], [7.822, 7.383, 19.442], [9.793, 7.576, 15.178], [2.315, 6.284, 19.983], [8.401, 6.544, 17.781], [4.637, 2.405, 13.935], [3.801, 1.15, 18.029], [5.047, 5.856, 16.421], [1.867, 7.976, 17.992], [0.418, 9.212, 15.718], [7.386, 4.626, 21.545], [6.096, 10.212, 13.605], [9.779, 10.136, 17.253], [0.627, 4.893, 13.347], [5.628, 6.367, 20.326], [8.185, 4.8, 18.587], [9.237, 3.177, 17.666], [6.041, 2.563, 15.381]]}, "run_times": ["melt and quench of 2 cells with the learned potential PET-MAD, 64 runs (183 atoms): 2,191 to 5,471 s each on 4 vCPUs (AMD EPYC, Intel Xeon).", "r²SCAN relaxation, 128 runs (183 atoms): 156 to 1,100 s each on 16 vCPUs (AMD EPYC, Intel Xeon).", "HSE06 single point, 4 runs (183 atoms): 549 to 808 s each on 16 vCPUs (AMD EPYC)."]}